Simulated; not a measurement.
{"formula": "UH12C8O6", "space_group": "P-1", "property": "surface energy and band edges", "of": {"face": "(0 0 1)", "termination": "half a plane of U, with O at 0.86 Å beneath it as cut"}, "method": {"name": "r²SCAN+rVV10 on a slab, with HSE06 for the band edges that are marked so", "program": "dft", "known_error": "In our tests on ten faces, ionisation energies were on average 0.4 eV off in HSE06 and 0.8 in r²SCAN, and up to 1.1 and 1.7 too low (MgO), and seven faces' affinities 0.3 and 0.4 eV off on average, and up to 0.9 and 1.2; the surface energy is untested."}, "notes": ["The band edges are the crystal's own, and leave out the face's states in the gap.", "Layers, chains or molecules can stay where the learned potential left them, with forces under the limit, so the outer atoms' moves are unsure.", "The cut leaves half of one plane on each side, and a face that ends in a whole plane can have very different values.", "The cut breaks 17.1 U–O (1.77 to 2.58 Å) bonds per nm², for the two new faces together.", "The slab is bare and stoichiometric. A learned potential (PET-OMat) chose its cut and starting positions, from which r²SCAN+rVV10 relaxed it, with its middle held. A reconstruction may have been missed.", "The remaining notes are on the crystal's structure and ground state.", "The gap in r²SCAN+rVV10 is typically 20 to 30% too narrow, by our tests.", "With spin–orbit coupling a gap in r²SCAN+rVV10 is usually too narrow, so it needn't be nearer the real one than the gap without."], "caution": "Some of these results are doubtful; see the notes after them.", "values": {"surface_energy_J_per_m2": 0.93, "ionisation_energy_eV": 5.75, "electron_affinity_eV": 3.04, "ionisation_energy_hse06_eV": 6.35, "electron_affinity_hse06_eV": 1.89, "gap_at_face_eV": 1.83, "filled_surface_states_above_valence_top_eV": 0.39, "empty_surface_states_below_conduction_bottom_eV": 0.5, "tensile_surface_stress_averaged_over_directions_N_per_m": -0.3, "outer_atoms_move_out_from_slab_middle_A": {"U": -0.29}}, "structure": {"cell": {"a": 4.365, "b": 5.372, "c": 10.487, "alpha": 80.05, "beta": 80.95, "gamma": 85.37}, "sites": [["U", "1a", 0, 0, 0], ["H", "2i", 0.1954, 0.7815, 0.6845], ["H", "2i", 0.2144, 0.5681, 0.3398], ["H", "2i", 0.213, 0.1805, 0.5163], ["H", "2i", 0.2975, 0.5913, 0.5626], ["H", "2i", 0.3056, -0.0017, 0.3908], ["H", "2i", 0.3145, 0.3812, 0.2198], ["C", "2i", 0.3932, 0.6966, 0.6264], ["C", "2i", 0.4092, 0.096, 0.456], ["C", "2i", 0.416, 0.4822, 0.2838], ["C", "2i", 0.4157, 0.3063, 0.8027], ["O", "2i", 0.0502, 0.738, 0.9161], ["O", "2i", 0.149, 0.2553, 0.7877], ["O", "2i", 0.4654, 0.8295, 0.1016]], "relaxed_in": "r²SCAN+rVV10", "starting_structure": "a measured one from the Crystallography Open Database", "slab": {"atoms": 108, "thickness_A": 20.4, "surface_cell": {"a": 6.64, "b": 7.19, "gamma": 101.8}}}, "ground_state": {"method": "r²SCAN+rVV10", "program": "dft", "energy_above_hull_meV_per_atom": 107, "magnetic_order": "none"}, "notes_on_the_results": {"notes": ["Relaxing forms new U–O bonds of 1.77 Å in place of severed ones.", "It moves O atoms by up to 2.4 Å, so the values are of a face that has rearranged, and may no longer end as it was cut.", "Relaxed in a learned potential, the crystal itself gains a little by distorting, which may have lowered this surface energy by up to 0.05 J/m².", "The band edges in HSE06 rest on its gap for the crystal, of 4.46 eV. Spin–orbit coupling, which is left out, may narrow this gap, as it does those of UO₃'s forms by 0.4 to 1.0 eV (Wei et al., 2025). Without it, HSE06's gaps for four of those are 0.3 to 1.3 eV wider than the measured ones. A uranyl group also absorbs light from about 2.5 eV (Skrodzki et al., 2018, Sci. Rep. 8, 11629), by an excitation within the group, which a band gap leaves out.", "The values leave out spin–orbit coupling, which takes the crystal's gap from 2.72 to 2.41 eV, and can move both band edges.", "The remaining notes are on the crystal's structure and ground state.", "Its volume ends 6% smaller than in the measured structure from which it began. The calculation leaves out thermal and zero-point expansion."]}, "run_times": {"this_property": ["The learned potential PET-OMat, first guess at the structure, which DFT may not use (27 atoms): 12 s on 4 vCPUs (AMD EPYC).", "The learned potential PET-OMat, screening and relaxations of candidate slabs, 5 runs: from 3.9 min (at most 128 atoms, 1 face) to 26 min (at most 128 atoms, 15 faces) on 16 vCPUs, summing to 51 min.", "r²SCAN+rVV10 relaxation in a fixed cell, 7 runs (cell with vacuum): from 28 s (108 atoms, 9 k-points, 7 steps) to 2.4 min (108 atoms, 36 k-points, 6 steps) on 16 vCPUs, summing to 9.6 min.", "r²SCAN+rVV10 single point, 12 runs: from 9 s (27 atoms, 56 k-points) to 1.9 min (108 atoms, 65 k-points, cell with vacuum) on 16 vCPUs, summing to 8.8 min.", "r²SCAN+rVV10 single point with band energies, 4 runs: from 5 s (27 atoms, 32 k-points, bands at 1 k-point) to 84 s (108 atoms, 12 k-points, bands at 20 k-points, cell with vacuum) on 16 vCPUs, summing to 2.3 min.", "HSE06 single point with band energies (27 atoms, 50 k-points, bands at 6 k-points): 2.5 min on 16 vCPUs (AMD EPYC).", "HSE06 single point, 3 runs (cell with vacuum): from 7.8 min (54 atoms, 4 k-points) to 27 min (81 atoms, 10 k-points) on 16 vCPUs, summing to 60 min.", "Together these used 36 vCPU-hours.", "These runs were for 3 cuts of its faces together."]}}